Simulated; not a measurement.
{"formula": "K2CdBr3Cl", "space_group": "Immm", "property": "relaxed structure and formation energy", "method": {"name": "r²SCAN+rVV10", "program": "dft"}, "notes": ["A learned potential took the relaxation's first steps, and DFT finished it. No distortion of lower symmetry was looked for, except any that an order of spins or orbitals brings, so the crystal may be unstable against one.", "The hull is built from a list of measured and predicted phases of these elements, in the same method. Most of those were relaxed by a learned potential and then loosely by DFT, which in a few left the potential's cell as it was.", "A label such as Br1 counts that element's sites, in the structure's order.", "The formation energy is relative to bcc K, hcp Cd, solid Br₂ and Cl₂ molecules.", "Our list of phases has no other structure of this formula, so none was compared.", "The gap of a halide in r²SCAN+rVV10 is typically 25 to 35% too narrow, by our tests."], "values": {"formation_energy_eV_per_atom": -1.641, "energy_above_hull_meV_per_atom": 48, "cohesive_energy_eV_per_atom": 2.92, "band_gap_eV": 3.21, "gap_is_direct": false, "least_direct_gap_eV": 3.44, "density_g_per_cm3": 3.39, "volume_Å3_per_atom": 32.62, "magnetic_order": "none", "dimensions_of_bonding": 3, "is_polar": false, "nearest_neighbours_Å": {"Cd–Cl": 2.59, "Cd–Br": 2.7, "K–Br": 3.21}, "neighbours": {"K": "7 Br (1 at 3.21, 2 at 3.41 and 4 at 3.78 Å) and 2 Cl at 3.50 Å", "Cd": "2 Cl at 2.59 Å and 4 Br (2 at 2.70 and 2 at 2.73 Å) [CdCl₂Br₄ octahedron]", "Br1": "2 Cd at 2.70 Å (180° apart) and 4 K at 3.41 Å", "Br2": "1 Cd at 2.73 Å and 5 K (1 at 3.21 and 4 at 3.78 Å)", "Cl": "2 Cd at 2.59 Å (180° apart) and 4 K at 3.50 Å"}, "lowest_mixture_of_other_formulas": [{"formula": "KCdBr3", "space_group": "Pnma", "share_of_atoms": 0.476, "formation_energy_eV_per_atom": -1.446, "structure_is_by_analogy": true}, {"formula": "K4CdBr6", "space_group": "R-3c", "share_of_atoms": 0.262, "formation_energy_eV_per_atom": -1.738, "structure_is_by_analogy": true}, {"formula": "K4CdCl6", "space_group": "R-3c", "share_of_atoms": 0.262, "formation_energy_eV_per_atom": -2.081, "structure_is_from": "the Materials Project"}], "energy_above_that_mixture_meV_per_atom": 48}, "structure": {"cell": {"a": 5.177, "b": 5.404, "c": 16.321}, "sites": [["K", "4i", 0, 0, 0.364], ["Cd", "2a", 0, 0, 0], ["Br", "2d", 0.5, 0, 0.5], ["Br", "4i", 0, 0, 0.1674], ["Cl", "2b", 0, 0.5, 0.5]], "relaxed_in": "r²SCAN+rVV10", "before_relaxation": {"source": "a calculated one from the Alexandria database", "space_group": "Immm", "cell": {"a": 5.323, "b": 5.543, "c": 16.521}, "sites": [["K", "4i", 0, 0, 0.3638], ["Cd", "2a", 0, 0, 0], ["Br", "2d", 0.5, 0, 0.5], ["Br", "4i", 0, 0, 0.1662], ["Cl", "2b", 0, 0.5, 0.5]]}}, "notes_on_the_results": {"notes": ["Through its 4 Br and 2 Cl, Cd shares corners with 4 Cd (Cd–Cl/Br–Cd 180°). That count leaves out K.", "No moments survive from a start with parallel spins.", "The band gap is indirect, from the zone-boundary point k = (0, 0.5, 0.5) to Γ. The least direct gap lies at Γ. Here k is in the reciprocal axes of the conventional cell."], "on_the_method": {"known_error": "On compounds with a large volume per atom in our tests, it missed measured formation enthalpies by 0.06 eV per atom and volumes by 1.7% on average. Its competing phases and elements may have used any of our builds. Put on one zero, their energies agreed within 0.13 meV per atom in nine of ten, but about one magnetic run in fifty ended in another state."}}, "run_times": {"relaxation_and_ground_state": ["The learned potential PET-MAD, first guess at the structure, which DFT may not use (7 atoms): 10 s on 4 vCPUs (AMD EPYC).", "r²SCAN+rVV10 single point, 2 runs (7 atoms): 15 s (36 k-points, spin-polarised) and 17 s (200 k-points) on 4 vCPUs (Intel Xeon).", "r²SCAN+rVV10 relaxation (7 atoms, 36 k-points, 5 steps): 15 s on 4 vCPUs (Intel Xeon).", "r²SCAN+rVV10 single point with band energies, 3 runs (7 atoms, 36 k-points): from 6 s (bands at 15 k-points) to 26 s (bands at 63 k-points) on 4 vCPUs, summing to 39 s.", "Together these used 6.4 vCPU-minutes."]}}